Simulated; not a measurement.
{"formula": "InAlSb2", "space_group": "R3m", "property": "point defect", "of": {"defect": "Eu on In's site"}, "method": {"name": "HSE06 supercell at one k-point, with the atoms held where r²SCAN+rVV10 left them after a search in PBEsol, and corrected for its size", "program": "VASP 6.6.1, with our DFT code for the band gap and the permittivities, and pydefect 0.10.1 for the correction", "known_error": "Levels of a 4f shell weren't checked against measurement, but in r²SCAN Eu's lay 1.1 and 2.9 eV nearer the valence band, in two crystals, than an empirical model of spectra puts them."}, "notes": ["Charges from 0 to −2 were calculated, in a supercell of 48 atoms whose images lie 11.9 Å apart. There, at one mean-value k-point, away from Γ, VASP relaxed twelve defect structures with PBEsol, and then, with r²SCAN+rVV10, the best at each charge that the defect held. A relaxation stops, often at its first step in the second functional, once it is predicted to gain under 4 meV more in the first or 8 meV in the second, and that gain is counted. One that runs out of steps may have up to 50 meV left. The size correction (after Kumagai and Oba) uses a static permittivity of 13.6 to 13.7 by axis.", "The remaining notes are on the crystal's structure and ground state.", "Without spin–orbit coupling, a narrow gap in r²SCAN+rVV10 of a compound of Sb, Te, Hg or Tl can be too wide as well as too narrow.", "With spin–orbit coupling a gap in r²SCAN+rVV10 is usually too narrow, so it needn't be nearer the real one than the gap without."], "caution": "Some of these results are doubtful; see the notes after them.", "structure": {"cell": {"a": 4.48, "c": 21.959}, "sites": [["In", "3a", 0, 0, 0], ["Al", "3a", 0, 0, 0.4989], ["Sb", "3a", 0, 0, 0.1285], ["Sb", "3a", 0, 0, 0.6199]], "relaxed_in": "r²SCAN+rVV10", "starting_structure": "a calculated one from the Alexandria database"}, "values": {"host_band_gap_eV": 1.16, "stable_charges": [0, -1], "further_charges_may_be_stable": true, "transition_levels": [{"charges": "0/-1", "above_valence_band_eV": null, "below_conduction_band_eV": null}]}, "ground_state": {"method": "r²SCAN+rVV10", "program": "our DFT code", "energy_above_hull_meV_per_atom": 15, "magnetic_order": "none"}, "notes_on_the_results": {"notes": ["VASP then ran HSE06 on two of the defect's structures and on the perfect cell, with the atoms held. Those are the states that were stable in r²SCAN or might become so, with any other spin that lay lowest in PBEsol but that neither of the two could hold, and the hybrid hasn't tested any other charge. The valence-band top is the perfect cell's highest level, moved by r²SCAN's step from its k-point to the true top, and the gap of 1.2 eV is HSE06's by our DFT code. These values leave out spin–orbit coupling, which narrows the ground state's gap by 0.22 eV.", "A carrier is widely spread in the hybrid. In so small a cell its exchange with itself and the size correction then make its level too deep, so that isn't settled. In our tests such acceptors came out 0.15 to 0.35 eV deeper than measured.", "As the Fermi level rises through the gap, the defect's charge goes from 0 to −1. (0/−1) isn't settled, and came out 0.27 eV above the valence-band top and 0.89 eV below the conduction-band bottom. No positive state was found to be stable in the gap.", "Counting from the valence-band top, the study from r²SCAN+rVV10's energies, in the same gap, has (0/−1) at 0.28 eV.", "At a charge of 0, with six unpaired electrons and 92% of the atoms' spin on one Eu, it has 1 Al at 3.07 Å, 6 Sb at 3.07 to 3.36 Å and 2 In at 3.17 Å, where In had 4 Sb at 2.78 to 2.82 Å (of which 1 Sb is now 4.55 Å away), and lies 2.5 Å off the site, and one Sb atom has moved 0.7 Å towards the defect's site. At a charge of −1, with seven unpaired electrons and 99% of the atoms' spin on one Eu, it has 1 Al at 3.05 Å, 6 Sb at 3.08 to 3.37 Å and 2 In at 3.15 to 3.18 Å, where In had 4 Sb at 2.78 to 2.82 Å (of which 1 Sb is now 4.58 Å away), and lies 2.5 Å off the site.", "At a charge of 0 a carrier has a wide orbital, which in so small a cell gains up to 0.09 eV too much by exchange with itself, so it may be bound that much less.", "Where Eu has a partly filled d or f shell, its levels are less sure, since its structures and spins come from semilocal functionals, and a hybrid too can misplace such a shell. Spin–orbit coupling is left out, though it is strong in the f shell of Eu. No run was made at a positive charge, since the search stops where PBEsol shows no level of the defect's own for more holes, so such a state isn't ruled out.", "Each charge's spin was set by Hund's rule. At a charge of 0 and −1 it has moved so far that it is really an interstitial beside a vacancy. An electron that might trap itself beside it wasn't sought. Only the nearest neighbours are listed, so longer bonds may be left out.", "The remaining notes are on the crystal's structure and ground state.", "The crystal lies 15 meV per atom above another structure of this formula, one from Alexandria in space group I-42d."]}, "run_times": {"this_property": ["Our DFT code, r²SCAN single point, 2 runs (4 atoms): 4 s (108 k-points) and 7 s (338 k-points) on 4 vCPUs (AMD EPYC).", "Our DFT code, r²SCAN single point with band energies, 3 runs (4 atoms, 196 k-points): from 6 s (bands at 3 k-points) to 10 s (bands at 98 k-points) on 4 vCPUs (AMD EPYC), summing to 25 s.", "Our DFT code, HSE06 single point (4 atoms, 108 k-points): 15 s on 16 vCPUs (AMD EPYC).", "Our DFT code, r²SCAN DFPT Γ-point phonons, permittivity and Born charges with their ground state (4 atoms, 196 k-points, 9×9×9 k-mesh for the density and further k-points of its own for the field's response): 57 s on 16 vCPUs (AMD EPYC).", "pydefect, finite-size charge corrections, 11 runs: 2 to 3 s each on 4 vCPUs, summing to 24 s.", "Its runs, timed or not, include those on the perfect crystal, and the semilocal search for the defect's structures."]}}